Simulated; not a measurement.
{"fragment": "IrH(PF3)4", "formula": "IrP4HF12", "face": "Ir(111)", "about": "Part of a network of reactions for the thermal atomic layer deposition of Ir on itself. The slab was cut from the crystal at rev-vdW-DF2's lattice (a = 3.859 Å), and is 11.1 Å thick, with its lowest 67% of atoms held. In rev-vdW-DF2's tests of this slab with Cl, CO and an adatom, a finer k-mesh than the energies' moved an energy of adsorption by up to 0.02 eV (1.0%), a wider cell (where the site was the same) by 0.05 eV (2.3%), and more held layers by 0.06 eV (2.9%), where the percentages are of those energies' mean size.", "method": "Plane-wave PAW DFT. rev-vdW-DF2 made the structures and vibrations, from starts that learned potentials proposed, and r²SCAN+rVV10, optB88-vdW and RPBE are single points on those structures. optB88-vdW is close kin to rev-vdW-DF2, so their agreement shows little, and RPBE has no dispersion, so it binds large fragments too weakly. A star marks what is adsorbed. Each fragment is alone in its cell on a clean face, where a film that grows is crowded and rough. Energies are electronic, with no zero-point energy unless they say so. The slab is Ir150, with its lowest 100 atoms held, in a cell of 1.61 nm² by 32.5 Å, with a dipole correction. Its k-mesh is 2×2 shifted for structures and 3×3 shifted for energies, which are extrapolated from a Gaussian smearing of 0.2 eV. Each energy had a search for lower electronic states. rev-vdW-DF2's also tested for a magnet, and the other methods have spin only where it found one. Free molecules and solids were relaxed in rev-vdW-DF2 too, in cells and meshes of their own, and each method has one cutoff for them and the slab. Atoms count as bonded within 1.22 times the sum of their covalent radii plus 0.1 Å, and hollows of different stacking aren't told apart. Wavenumbers are with the slab held still, so by the reduced mass the stretch of a bond to one of its atoms is too low, by up to about half where that atom is much the lighter.", "search": "The learned potential PET-MAD relaxed 112 starts, which were made by bringing the free molecule down onto the face, so a form that lies behind a barrier isn't among them. It then tried 96 changes to the lowest. Another learned potential relaxed 144 more starts. DFT relaxed 4 of the proposed structures. Its metal stayed off the slab. ", "known_errors": ["Against 9 binding energies of H, O and small molecules on Ru, Rh and Ir, derived from measurements, the mean absolute error was 0.33 eV (29% of the mean size) in rev-vdW-DF2, 0.49 (43%) in r²SCAN+rVV10, 0.33 (29%) in optB88-vdW and 0.29 (25%) in RPBE. In rev-vdW-DF2, all of them were too strong. RPBE's error is mostly that of NH₃ and two alkanes, which it binds too weakly or not at all. In rev-vdW-DF2, 7 differences between them of over 0.2 eV (0.61 on average) were 25% off, and 100% had the right sign. So rev-vdW-DF2 missed our pass mark (0.2 eV and 25%, with differences under 50% off and 85% right in sign). Trends between faces are barely tested. No measured case had a halogen, a precursor or a large ligand, or was on Mo or a compound.", "In all 26 whole reactions that were checked against tabulated enthalpies (of metal halides, carbonyls and RuO₄), all four methods put the way from the gaseous precursor to the film too far uphill, by a mean 1.6 to 1.9 eV a molecule (47% to 57% of the mean size). Their spread doesn't show this error, and how it's shared among the steps is unknown.", "A random 75 early fragments were searched again, about three times as hard and from another seed. In rev-vdW-DF2 that found a state over 0.1 eV lower (3% of a mean formation energy) in 6 of them, by at most 0.8 eV. The larger ones among them had had about 50 to 65 starts on PET-MAD, where later ones have 112."], "adsorption_energy_eV": {"reaction": "IrH(PF3)4(g) → IrH(PF3)4*", "rev-vdW-DF2": -0.65, "r²SCAN+rVV10": -0.96, "optB88-vdW": -0.89, "RPBE": 0.45, "range": "1.41 eV, 191% of their mean size (0.31 eV without RPBE)", "signs": "differ, but only by RPBE's"}, "formation_energy_eV": {"reaction": "Ir(solid) + 12 HF(g) + 4 PH3(g) → IrH(PF3)4* + 11.5 H2(g)", "rev-vdW-DF2": -8.26, "r²SCAN+rVV10": -9.59, "optB88-vdW": -9.03, "RPBE": -5.33, "range": "4.26 eV, 53% of their mean size (1.33 eV without RPBE)", "signs": "agree"}, "desorption": {"about": "Whole, by detailed balance with an ideal gas, assuming that every collision sticks with no barrier, on 15 sites a nm². It may react sooner. The adsorbate's atoms vibrate harmonically on a rigid slab, with imaginary modes and those under 50 cm⁻¹ raised to that, which understates the entropy of what is loosely bound.", "°C": [200, 300, 400], "rev-vdW-DF2_zero_point_change_on_adsorbing_eV": -0.0, "free_energy_of_adsorption_at_10_Pa_eV": {"rev-vdW-DF2": [0.74, 1.02, 1.3], "r²SCAN+rVV10": [0.43, 0.71, 0.98], "optB88-vdW": [0.5, 0.78, 1.06]}, "log10_rate_constant_per_s": {"rev-vdW-DF2": [11.4, 12.5, 13.2], "r²SCAN+rVV10": [8.1, 9.7, 10.8], "optB88-vdW": [8.9, 10.4, 11.4], "range": [3.3, 2.8, 2.4]}, "unbound_at_this_structure_or_too_weakly_bound_for_a_rate_in": ["RPBE"]}, "in_rev-vdW-DF2": {"bonded": "no bond to the slab", "bonds_to_the_slab_Å": "none, and the nearest contact is 2.62 Å", "own_bonds_Å": {"Ir1–P3": 2.23, "F2–P3": 1.58, "P3–F4": 1.58, "P3–F5": 1.58, "Ir1–P7": 2.23, "F6–P7": 1.58, "P7–F8": 1.58, "P7–F9": 1.58, "Ir1–P11": 2.25, "F10–P11": 1.57, "P11–F12": 1.57, "P11–F13": 1.57, "Ir1–P15": 2.23, "F14–P15": 1.58, "P15–F16": 1.58, "P15–F17": 1.58, "Ir1–H18": 1.66}, "bader_charge_e": -0.1, "bader_charges_e": {"Ir1": -0.21, "F2": -0.81, "P3": 2.44, "F4": -0.81, "F5": -0.79, "F6": -0.79, "P7": 2.44, "F8": -0.81, "F9": -0.81, "F10": -0.79, "P11": 2.48, "F12": -0.79, "F13": -0.79, "F14": -0.81, "P15": 2.44, "F16": -0.79, "F17": -0.81}, "work_function_eV": {"clean": 5.75, "with_it": 5.49}, "largest_move_of_a_slab_atom_Å": 0.03, "wavenumbers_cm-1": "6 7 12 20 27 28 28 40 40 47 48 49 65 66 66 173 174 175 198 198 211 218 218 218 244 245 259 341 343 343 353 353 365 366 367 481 482 488 510 660 660 794 794 814 815 822 823 827 827 853 867 867 893 1831", "structure_Å": "Ir1 0.00 0.00 4.31; F2 -1.19 -2.92 3.30; P3 -0.01 -2.21 4.07; F4 1.18 -2.93 3.31; F5 -0.01 -3.12 5.36; F6 2.70 1.55 5.36; P7 1.92 1.10 4.07; F8 3.12 0.42 3.30; F9 1.95 2.48 3.30; F10 -1.19 -0.68 7.31; P11 0.00 0.00 6.56; F12 0.01 1.38 7.31; F13 1.19 -0.69 7.31; F14 -3.12 0.44 3.31; P15 -1.91 1.11 4.07; F16 -2.69 1.57 5.36; F17 -1.93 2.49 3.30; H18 0.00 0.00 2.64"}, "doubts": ["Some of these results are doubtful; see the notes after them."], "notes_on_the_results": {"doubts": ["In DFT 2 of its 4 starts didn't stay whole, and the lowest of those became Ir(PF3)3* + PF3* + H*, so this minimum may be a high and short-lived one, whose energy is no guide to how strongly the face binds it."]}, "run_times": ["a search for a fragment's poses with the learned potential PET-MAD (168 atoms): 2,019 s on 16 vCPUs (AMD EPYC).", "relaxations with a learned potential, and not DFT (168 atoms): 33 s on one shared H100.", "rev-vdW-DF2 relaxation of a slab, 5 runs (150 to 168 atoms): 177 to 2,952 s each on 16 vCPUs (AMD EPYC).", "a run of the DFT code that needed more memory, 2 runs (150 to 168 atoms): 257 to 408 s each on 16 vCPUs (AMD EPYC).", "rev-vdW-DF2 single point on a slab, with a search for lower electronic states, 2 runs (150 to 168 atoms): 730 to 979 s each on 32 vCPUs (AMD EPYC).", "r²SCAN+rVV10 single point on a slab, with a search for lower electronic states, 2 runs (150 to 168 atoms): 796 to 1,036 s each on 16 vCPUs (AMD EPYC, Intel Xeon).", "optB88-vdW single point on a slab, with a search for lower electronic states, 2 runs (150 to 168 atoms): 234 to 264 s each on 16 vCPUs (AMD EPYC).", "RPBE single point on a slab, with a search for lower electronic states, 2 runs (150 to 168 atoms): 158 to 210 s each on 16 vCPUs (AMD EPYC).", "rev-vdW-DF2 single point on a slab, with a search for lower electronic states (150 atoms): 92 s on 16 vCPUs (AMD EPYC).", "rev-vdW-DF2 force constants of an adsorbate by finite differences in the DFT code, 3 runs (168 atoms): 1,860 to 2,421 s each on 16 vCPUs (AMD EPYC)."]}